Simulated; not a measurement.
{"formula": "TlHgI", "space_group": "P4/nmm", "property": "electric field gradients and quadrupole couplings", "method": {"name": "r²SCAN+rVV10", "program": "dft", "known_error": "These runs use's own PAW data, which differ from the ground state's."}, "notes": ["The gradients are for atoms at rest. Vzz is the tensor's principal value of largest size. A coupling is the size of eQVzz/h, for the isotope's tabulated quadrupole moment Q (Stone, IAEA, INDC(NDS)-0833, 2021).", "Spin–orbit coupling is left out, which can move the gradients at and beside Tl, Hg and I. In our tests it moved some heavy elements' by next to nothing, and Bi's in Bi₂Se₃ by over half.", "We haven't compared a gradient at Tl and Hg with measurement, so the known error doesn't cover it.", "The remaining notes are on the crystal's structure and ground state.", "Without spin–orbit coupling, the gap in r²SCAN+rVV10 of a halide of Tl or Pb is typically about 10% too narrow.", "With spin–orbit coupling a gap in r²SCAN+rVV10 is usually too narrow, so it needn't be nearer the real one than the gap without."], "caution": "The crystal's structure or ground state is in some doubt; see the notes after the results.", "structure": {"origin_choice": 2, "cell": {"a": 4.813, "c": 8.974}, "sites": [["Tl", "2c", 0.25, 0.25, 0.2836], ["Hg", "2a", 0.75, 0.25, 0], ["I", "2c", 0.25, 0.25, 0.6543]], "relaxed_in": "r²SCAN+rVV10", "starting_structure": "a calculated one from the Alexandria database"}, "values": {"sites": {"Tl": {"Vzz_1e21_V_per_m2": -2.56, "asymmetry": 0.0}, "Hg": {"Vzz_1e21_V_per_m2": 4.04, "asymmetry": 0.0, "Vzz_axis": "along c", "isotope": "201Hg", "quadrupole_coupling_size_MHz": 37.8, "highest_NQR_line_MHz": 18.9}, "I": {"Vzz_1e21_V_per_m2": -0.46, "asymmetry": 0.0, "isotope": "127I", "quadrupole_coupling_size_MHz": 7.57, "highest_NQR_line_MHz": 2.27}}}, "ground_state": {"method": "r²SCAN+rVV10", "program": "dft", "energy_above_hull_meV_per_atom": 37, "magnetic_order": "none"}, "notes_on_the_results": {"notes": ["The remaining notes are on the crystal's structure and ground state.", "The crystal's strongest bonds, judged by their lengths, formed layers before its relaxation, and now form a three-dimensional network."]}, "run_times": {"this_property": ["r²SCAN+rVV10 single point with electric field gradients (6 atoms, 192 k-points): 22 s on 4 vCPUs (Intel Xeon)."]}}